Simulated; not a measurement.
{"formula": "Sr2PtInO6", "space_group": "Fm-3m", "property": "magnetic ordering temperature, exchange couplings and magnons", "method": {"name": "r²SCAN linear response, with a classical Monte Carlo", "program": "The DFT code and UppASD 6.0.2"}, "notes": ["These values belong to the calculated collinear order, which may well not be the real one, and another order would have others.", "The spins are turned slightly, with all the electrons free to relax, and the energy is mapped on E = −Σ J e·e over pairs of unit vectors, so a positive J favours parallel spins.", "The Curie–Weiss temperature is much rougher than an ordering temperature, and can have the wrong sign where couplings compete.", "A coupling's neighbours are the number of such pairs that an atom of its first site has, on average.", "The values leave out spin–orbit coupling.", "The remaining notes are on the crystal's structure and ground state.", "Without a U, r²SCAN can turn an insulating oxide or halide with moments into a metal.", "The magnetic orders were compared without spin–orbit coupling, which is strong on Pt, and can change which is lowest.", "r²SCAN can give a metal moments that are too large, or that the real one lacks, and can choose the wrong order."], "caution": "Some of these results are doubtful; see the notes after them.", "structure": {"cell": {"a": 8.096}, "sites": [["Sr", "8c", 0.25, 0.25, 0.25], ["Pt", "4a", 0, 0, 0], ["In", "4b", 0.5, 0.5, 0.5], ["O", "24e", 0.2419, 0, 0]], "relaxed_in": "r²SCAN", "starting_structure": "a calculated one from the Alexandria database"}, "values": {"curie_temperature_K": 67, "mean_field_temperature_K": 123, "curie_weiss_temperature_K": 123, "model_keeps_the_order": true, "magnon_bandwidth_meV": 112, "mean_spins_with_what_they_induce_μB": {"Pt": 0.9}, "chief_couplings": [{"pair": "Pt–Pt", "distance_Å": 5.72, "neighbours": 12, "J_meV": 3.83}, {"pair": "Pt–Pt", "distance_Å": 8.1, "neighbours": 6, "J_meV": -0.31}, {"pair": "Pt–Pt", "distance_Å": 9.92, "neighbours": 24, "J_meV": -0.2}, {"pair": "Pt–Pt", "distance_Å": 11.45, "neighbours": 12, "J_meV": -0.45}, {"pair": "Pt–Pt", "distance_Å": 12.8, "neighbours": 24, "J_meV": -0.23}]}, "ground_state": {"method": "r²SCAN", "program": "dft", "energy_above_hull_meV_per_atom": 56, "magnetic_order": "ferromagnetic"}, "notes_on_the_results": {"notes": ["An oxide or a halide without a gap is often a false metal, whose couplings can be far from the real crystal's.", "In this calculation it is a metal.", "All of one atom's couplings add up to: Pt +31.8 meV. The model fades them out between 12 and 24 Å, and each sum is of the faded ones, though the chief couplings are given whole.", "In the model this order is stable against every small turn, so no spiral, canting or other order lies lower.", "Moments this small change their size as they turn, which the model leaves out, so the temperatures may be wrong by a factor of two or more. Couplings that oppose this order cancel 36% of those that favour it. The Monte Carlo's figure is sensitive to errors in that share.", "The magnons are from linear spin-wave theory without anisotropy, and the stiffness D of ħω = Dq² is 65 meV Å². That is an exchange stiffness A of 0.18 pJ/m. But the long waves depend too much on distant couplings for that to be given as a value. The higher magnons would be broadened by the electrons' spin flips. The model holds these small moments at a fixed size, so its magnons may be far off.", "The response is on a k-mesh of 729 points, with a smearing of 0.1 eV.", "A metal's distant couplings converge slowly. In our test on 142 metals of up to 16 atoms, by the force theorem, a k-mesh 1.5 times as fine, with the couplings faded out by 36 Å, changed the mean-field temperature by a median 1%. It changed those stiffnesses and magnon speeds that we would give as values by a median 3%, and one in ten by over 14%, and it reversed the order's stability against small turns in 9 of the metals.", "The remaining notes are on the crystal's structure and ground state.", "The Pt ions lie on a symmetry axis and, by a rough count from the net moment, may have their d level partly filled. Uniform strains that split it led to no clearly lower state, but no run started from a Jahn–Teller distortion that alternates from ion to ion. So r²SCAN could have missed a gap that needs such a distortion, or an order of the orbitals or charges.", "Spin–orbit coupling takes the ground state's largest spin moment from 0.33 to 0.05 μB."]}, "run_times": {"this_property": ["r²SCAN single point with exchange couplings (10 atoms, 9×9×9 k-mesh, spin-polarised): 4.0 min on 4 vCPUs (Intel Xeon).", "UppASD, classical Heisenberg Monte Carlo temperature scan with the model's ground state and spin waves (1 spin and 214 couplings per cell, supercells of some thousands of spins): 4.6 min on 2 vCPUs (AMD EPYC).", "Together these used 25 vCPU-minutes."]}}